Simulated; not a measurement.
{"formula": "GaN", "space_group": "P6_3mc", "property": "a dopant's or impurity's charge states, levels and formation energy", "of": {"defect": "Sc on Ga's site"}, "series": ["Guests on Ga's site in GaN (P6_3mc)", "Sc on Ga's site in different crystals"], "results": {"r²SCAN": {"method": {"name": "r²SCAN supercell at one k-point, searched from several starting structures in PBEsol, corrected for its size, and set against HSE06's band edges, with the energies of the states that are stable or nearly so from a larger supercell of 140 atoms", "program": "VASP 6.6.1 for the supercells and the alignment of the band edges, and our DFT code for the host's permittivities, gap in HSE06 and competing phases, with our own scripts for the search, the relaxations and the size correction", "known_error": "As it's run here, against 16 measured levels of s and p elements on a site (12 in Si or Ge), this method was 0.09 eV off on average, or 7% of the gap (34% at worst), where guessing mid-gap is 31% off. That passed our mark. It gave no value for 2 more. The tests of the method as it's run here weren't blind: the calculation, and our rules for which values count, were refined after results on those cases had been seen, though nothing was fitted to them. Formation energies were checked only for 8 interstitial 3d metals in Si, and were 0.43 eV (16%) from measured ones on average, and mostly too low.", "formation_energies": "They are VASP's, all lowered by 0.08 eV, which is our DFT code's difference from it on single points at a charge of 0, each with its own elements. That is because VASP's PAW files here are lighter."}, "values": {"host_band_gap_in_HSE06_eV": 3.21, "stable_charges": [0], "transition_levels": [], "formation_energy_with_fermi_level_at_valence_band_top_eV": {"0": 1.09}, "formation_energy_with_fermi_level_in_mid_gap_eV": 1.09, "growth_for_these_energies": {"favours_the_defect": "most", "chemical_potentials_from_elements_at_0_K_eV": {"Sc": -3.06, "Ga": 0.0}, "in_equilibrium_with": ["solid ScN from the Materials Project"]}}, "bader_charges": {"method": "Bader's partition of r²SCAN's density in our DFT code, on VASP's structures and spins, in units of e. They are usually much smaller than formal charges.", "by_the_cell's_charge": {"0": {"guest": 1.89, "atom_that_it_replaces": 1.67, "nearest_neighbours": [{"element": "N", "count": 4, "mean_charge": -1.72, "in_the_perfect_crystal": -1.67}]}}}, "second_code": {"method": "Our DFT code repeated the stable states in r²SCAN as single points on VASP's structures and spins, with its own PAW files and its own energies of the elements. It then searched each for a lower electronic state, with the spin free and the atoms held. The structures, the band edges, any change in a larger supercell and any hydrogen-like estimate are taken from the first calculation, so those aren't checked.", "formation_energy_from_the_elements_in_mid_gap": {"VASP_eV": -1.89, "dft_eV": -1.97, "difference_as_percent": -4.2}, "search_by_charge": {"0": "It found no state more than 0.05 eV lower."}}}, "HSE06": {"method": {"name": "HSE06 supercell at one k-point, with the atoms relaxed from where r²SCAN left them after a search in PBEsol, and corrected for its size, with r²SCAN's changes of energy in a larger supercell of 140 atoms", "program": "Our DFT code, after the semilocal runs in VASP 6.6.1, with our own scripts for the search, the relaxations and the size correction", "known_error": "As it's run here, against 18 measured levels of s and p elements on a site (13 in Si or Ge), this method was 0.08 eV off on average, or 9% of the gap (36% at worst), and mostly too high, where guessing mid-gap is 32% off. That passed our mark. The tests of the method as it's run here weren't blind: the calculation, and our rules for which values count, were refined after results on those cases had been seen, though nothing was fitted to them."}, "values": {"host_band_gap_eV": 3.21, "stable_charges": [0], "transition_levels": []}}, "DD-RSH-CAM": {"method": {"name": "DD-RSH-CAM supercell at one k-point, with the atoms relaxed from where r²SCAN left them after a search in PBEsol, and corrected for its size, with r²SCAN's changes of energy in a larger supercell of 140 atoms", "program": "Our DFT code, after the semilocal runs in VASP 6.6.1, with our own scripts for the search, the relaxations and the size correction", "known_error": "As it's run here, against 16 measured levels of s and p elements on a site (13 in Si or Ge), this method was 0.10 eV off on average, or 10% of the gap (42% at worst), and mostly too high, where guessing mid-gap is 31% off. That passed our mark. It gave no value for 2 more. The tests of the method as it's run here weren't blind: the calculation, and our rules for which values count, were refined after results on those cases had been seen, though nothing was fitted to them."}, "values": {"host_band_gap_eV": 3.63, "stable_charges": [0], "transition_levels": []}}}, "agreement": "The functionals r²SCAN, HSE06 and DD-RSH-CAM agree that this defect stays neutral, with no donor or acceptor level. These results aren't independent: the hybrids start from r²SCAN's structures and spins, or from each other's, and try no other charge, and r²SCAN takes HSE06's band edges.", "formation_energy_from_the_elements_in_mid_gap": {"about": "The guest comes from its element at 0 K, and any atom that it replaces returns to its own, so no compound limits their chemical potentials. The Fermi level is in the middle of HSE06's gap, and each method has its own lowest charge there. The elements have r²SCAN's structures and magnetic orders in each method, but for weak moments and moves worth under 0.05 eV, and any change that r²SCAN found in a larger supercell is added in each. Unless it's noted otherwise, the r²SCAN and rev-vdW-DF2 values are VASP's, shifted by our DFT code's difference from it on single points in r²SCAN. The HSE06 value comes from the same code and supercells as its levels, with no dispersion forces. The rev-vdW-DF2 value comes from single points in VASP on r²SCAN's structures and spins, at each charge within 0.5 eV of the lowest in r²SCAN. HSE06's and rev-vdW-DF2's formation energies haven't been checked against measurements. HSE06's value rests on elemental Sc, and a hybrid is poorly suited to a metal with partly filled d bands.", "r²SCAN": {"program": "VASP, shifted towards our DFT code", "charge": 0, "energy_eV": -1.97}, "HSE06": {"program": "our DFT code", "charge": 0, "energy_eV": -1.99, "by_charge_with_fermi_level_at_valence_band_top_eV": {"0": -1.99}}, "rev-vdW-DF2": {"program": "VASP, shifted towards our DFT code", "charge": 0, "energy_eV": -1.89}, "agreement": {"on_the_sign": "they agree", "spread_eV": 0.1, "spread_as_percent_of_the_mean_size": 5}}, "explaining_quantities": {"about": "These are for the first supercell, and the charges that came out stable, except those whose energy is only an estimate. Each functional relaxes from the last one's structure, and stops once it's predicted to gain under 8 meV more (16 in r²SCAN, after its first step), so distances may be a few hundredths of an Å off its own minimum, or still the last one's. One k-point can split bonds that should be equal, by as much as 6% for a soft centre in a narrow gap, and so a splitting of that size doesn't show a real distortion. A guest's move off its site may be false too. Orbitals are Kohn–Sham ones at the supercell's one k-point, which misses the band edges, and count from that functional's own valence-band top with no correction for the cell's charge, so they aren't transition levels. The nearest atoms needn't all be bonded.", "host_band_edges_on_r²SCAN's_structure_with_the_mean_potentials_aligned": {"r²SCAN": {"valence_band_top_eV": 0.0, "conduction_band_bottom_eV": 2.33}, "HSE06": {"valence_band_top_eV": -0.56, "conduction_band_bottom_eV": 2.65}}, "host_static_permittivity_in_r²SCAN_principal_values": [9.6, 9.6, 10.6], "r²SCAN": {"moments_and_shares": "within VASP's atomic spheres", "nearest_atoms_of_the_replaced_atom_Å": {"N": [1.95, 1.95, 1.95, 1.95]}, "by_charge": {"0": {"nearest_atoms_Å": {"N": [2.05, 2.06, 2.06, 2.08]}, "guest_off_its_site_Å": 0.04, "largest_move_of_a_host_atom_Å": 0.13, "the_cell's_moment_μB": 0, "highest_filled_orbital": {"eV": -0.18, "percent_on_the_guest": 1}, "lowest_empty_orbital": {"eV": 3.38, "percent_on_the_guest": 1}}}}, "HSE06": {"moments_and_shares": "Hirshfeld's and Voronoi's, in our DFT code", "nearest_atoms_of_the_replaced_atom_Å": {"N": [1.95, 1.95, 1.95, 1.95]}, "by_charge": {"0": {"nearest_atoms_Å": {"N": [2.03, 2.04, 2.04, 2.07]}, "guest_off_its_site_Å": 0.04, "largest_move_of_a_host_atom_Å": 0.11, "the_cell's_moment_μB": 0, "highest_filled_orbital": {"eV": -0.22, "percent_on_the_guest": 0}, "lowest_empty_orbital": {"eV": 4.28, "percent_on_the_guest": 1}}}}, "DD-RSH-CAM": {"moments_and_shares": "Hirshfeld's and Voronoi's, in our DFT code", "nearest_atoms_of_the_replaced_atom_Å": {"N": [1.95, 1.95, 1.95, 1.95]}, "by_charge": {"0": {"nearest_atoms_Å": {"N": [2.03, 2.03, 2.04, 2.06]}, "guest_off_its_site_Å": 0.04, "largest_move_of_a_host_atom_Å": 0.1, "the_cell's_moment_μB": 0, "highest_filled_orbital": {"eV": -0.24, "percent_on_the_guest": 0}, "lowest_empty_orbital": {"eV": 4.8, "percent_on_the_guest": 1}}}}}, "structure": {"host": {"relaxed_in": "r²SCAN", "relaxed_by": "our DFT code", "cell": {"a": 3.184, "c": 5.184}, "sites": [["Ga", "2b", "1/3", "2/3", 0], ["N", "2b", "1/3", "2/3", 0.3768]], "starting_structure": "a calculated one from the Materials Project"}, "defect_in_r²SCAN": {"supercell_vectors_Å": [[9.552, 0.0, 0.0], [4.776, 8.272, 0.0], [0.0, 0.0, 10.369]], "the_16_nearest_atoms_from_the_guest_by_charge_Å": {"0": [["N", -1.69, -0.97, -0.64], ["N", 1.7, -0.97, -0.64], ["N", 0.01, 1.96, -0.64], ["N", 0.0, 0.0, 2.08], ["N", 0.0, 0.0, -3.17], ["Ga", 0.0, 1.87, -2.58], ["Ga", 1.62, -0.93, -2.58], ["Ga", -1.62, -0.93, -2.58], ["Ga", -1.6, -2.77, 0.04], ["Ga", -3.2, 0.0, 0.04], ["Ga", 1.61, -2.77, 0.04], ["Ga", -1.59, 2.78, 0.04], ["Ga", 3.21, 0.0, 0.04], ["Ga", 1.61, 2.78, 0.04], ["Ga", 1.6, -0.92, 2.65], ["Ga", -1.6, -0.92, 2.66]]}}}, "notes": {"on all the methods": ["Charges from +2 to −2 were calculated, in a supercell of 72 atoms whose images lie 9.6 Å apart. There, at one mean-value k-point, away from Γ, VASP relaxed 23 defect structures with PBEsol, and then, with r²SCAN, the best at each charge that the defect held. A relaxation stops, often at its first step in the second functional, once it is predicted to gain under 4 meV more in the first or 8 meV in the second (16 after its first step), and that gain is counted. One that runs out of steps may have up to 50 meV left. The size correction (after Kumagai and Oba) uses a static permittivity of 9.6 to 10.6 by axis. Of the structures in PBEsol, 4 began from random distortions, at a charge of 0. Where PBEsol left other forms near the best there, the lowest few were relaxed in r²SCAN too. That stage found no clearly lower state that is counted.", "An electron that might trap itself beside it wasn't sought.", "Only the nearest neighbours are listed, so longer bonds may be left out.", "Every value leaves out spin–orbit coupling, which in r²SCAN hardly changes the host's gap.", "The host was relaxed with its symmetry kept. On a coarser k-mesh that both codes took, VASP's gap with the supercell's PAW files differs from our DFT code's in HSE06 by −0.009 eV (−0.3%), and in DD-RSH-CAM by −0.003 eV (−0.1%).", "DD-RSH-CAM's share of exact exchange comes from the electronic permittivity in r²SCAN, and wasn't made self-consistent. Fitted to the screening in the random-phase approximation on r²SCAN's bands, its inverse range is 1.44 Å⁻¹.", "The search can still miss a lower structure. In 91 settled defects of a random sample, twelve further random starting structures at each charge that they held lowered the least energy at some Fermi level by over 0.1 eV in 11, in r²SCAN's first supercell. The median of those falls was 0.4 eV (17% of the gap), and the largest 1.9 eV. Counting unstable charges too, 27 of 424 states fell by over 0.1 eV. This record's values include no such further random structures.", "To scale any error here, 0.1 eV is 3.1% of this crystal's gap in HSE06. The tests and other runs of ours that the methods' notes cite mostly used earlier builds of the programs."], "on r²SCAN": ["Aligned by the mean electrostatic potential, HSE06's valence-band top lies 0.56 eV below r²SCAN's, and its conduction-band bottom 0.32 eV above r²SCAN's, whose gap is 2.33 eV with the supercell's settings. Unless it is said below, a deep level stays put while those edges move, so its depth changes by that edge's shift.", "With r²SCAN, VASP also relaxed the states that are stable or nearly so in a larger supercell, of 140 atoms whose images lie 12.2 Å apart, and corrected them likewise. That changed their energies by +0.02 eV at 0. The results include those changes, while the structures are the first cell's. Any other charge takes the change of the nearest one that was repeated. Counting from the valence-band top, the first cell alone gave no level in the gap.", "The defect is neutral at every Fermi level, with no level in the gap.", "At a charge of 0, it has 4 N at 2.05 to 2.08 Å, where Ga had 4 N at 1.95 Å.", "Where Sc has a partly filled d or f shell, its levels are less sure, since r²SCAN misplaces such a shell.", "With the Fermi level at the valence-band top, the formation energy is 3.96 eV at a charge of +2. By these runs that charge is never stable, and in a larger cell the defect may not keep it.", "N₂ is taken as no richer than at 1000 K and 1 bar, and all else is at 0 K.", "HSE06 often makes so wide a gap too narrow, by a few tenths of an eV or, in the widest, by over 2 eV, so levels may lie further from one edge or both than is given, and one just inside the true gap may be missed. The edges' error also passes into the formation energies of charged states, and of those with a shallow or localised carrier.", "The chemical potentials rest on energies at 0 K in r²SCAN, by our DFT code, of the elements, the host and any competing phases, each relaxed within its symmetry and searched for lower magnetic states in small cells. Those phases were picked from lists of known and predicted crystals by earlier calculations and learned potentials' estimates, so one may have been missed. Unmeasured cells that seem to be only the host with a little of the guest weren't counted.", "The formation energy depends only on the difference between the two chemical potentials, and other pairs may give the same."], "on HSE06": ["Our DFT code then relaxed the perfect cell and two of the defect's structures in HSE06, on the same lattice. The perfect cell's atoms hardly moved. The valence-band top and the gap of 3.21 eV are HSE06's by our DFT code for the crystal's own cell, whose atoms were relaxed likewise, but on a k-mesh and with its symmetry kept. That hardly changed the gap.", "At each structure's end our DFT code searched for a lower electronic state, with the net spin free. The atoms were held in that search, so it can miss a state that is lower only once they have moved. For the states that count it found none more than 0.03 eV lower.", "With r²SCAN, VASP also relaxed the states that are stable or nearly so in a larger supercell, of 140 atoms whose images lie 12.2 Å apart, and corrected them likewise. That changed their energies by +0.02 eV at 0. HSE06 wasn't run in that cell, and its energies at those charges are given the same changes. Any other charge takes the change of the nearest one that was repeated.", "The defect is neutral at every Fermi level, with no level found in the gap. No positive state was found to be stable in the gap. No negative state was found to be stable in the gap.", "Counting from the valence-band top, the study from r²SCAN's energies, in the same gap, has no level in the gap.", "At a charge of 0, it has 4 N at 2.03 to 2.07 Å, where Ga had 4 N at 1.95 Å.", "The defect's own relaxation in HSE06 gained 0.04 eV at +2 and 0.01 eV at 0.", "Where Sc has a partly filled d or f shell, its levels are less sure, since its starting structures and spins come from semilocal functionals, and a hybrid too can misplace such a shell.", "HSE06 often makes so wide a gap too narrow, by a few tenths of an eV or, in the widest, by over 2 eV, so levels may lie further from one edge or both than is given, and one just inside the true gap may be missed."], "on DD-RSH-CAM": ["Our DFT code then relaxed the perfect cell and two of the defect's structures in DD-RSH-CAM, on the same lattice. The perfect cell's atoms hardly moved. The valence-band top and the gap of 3.63 eV are DD-RSH-CAM's by our DFT code for the crystal's own cell, whose atoms were relaxed likewise, but on a k-mesh and with its symmetry kept. That hardly changed the gap. DD-RSH-CAM's share of exact exchange falls from 100% at short range to 18% at long range, which is the inverse of the crystal's electronic permittivity, and is half way between at 0.3 Å.", "At each structure's end our DFT code searched for a lower electronic state, with the net spin free. The atoms were held in that search, so it can miss a state that is lower only once they have moved. For the states that count it found none more than 0.03 eV lower.", "With r²SCAN, VASP also relaxed the states that are stable or nearly so in a larger supercell, of 140 atoms whose images lie 12.2 Å apart, and corrected them likewise. That changed their energies by +0.02 eV at 0. DD-RSH-CAM wasn't run in that cell, and its energies at those charges are given the same changes. Any other charge takes the change of the nearest one that was repeated.", "The defect is neutral at every Fermi level, with no level found in the gap. No positive state was found to be stable in the gap. No negative state was found to be stable in the gap.", "Counting from the valence-band top, the study from r²SCAN's energies, in HSE06's gap of 3.2 eV, has no level in the gap.", "At a charge of 0, it has 4 N at 2.03 to 2.06 Å, where Ga had 4 N at 1.95 Å.", "The defect's own relaxation in DD-RSH-CAM gained 0.05 eV at +2 and 0.01 eV at 0.", "Where Sc has a partly filled d or f shell, its levels are less sure, since its starting structures and spins come from semilocal functionals, and a hybrid too can misplace such a shell."]}, "run_times": ["HSE06 single point, with a search for lower states, in our DFT code (72 atoms): 183 s on 8 vCPUs (AMD EPYC).", "HSE06 relaxation, with a search for lower states, in our DFT code (72 atoms): 93 s on 8 vCPUs (AMD EPYC).", "HSE06 band edges of the host in our DFT code (4 atoms): 6 s on 16 vCPUs (AMD EPYC).", "HSE06 relaxation of the host's own cell in our DFT code (4 atoms): 14 s on 8 vCPUs (Intel Xeon).", "HSE06 band edges of the host in our DFT code (4 atoms): 13 s on 8 vCPUs (AMD EPYC).", "HSE06 relaxation, with a search for lower states, in our DFT code, 2 runs (72 atoms): 20 to 27 s each on one H200.", "DD-RSH-CAM single point, with a search for lower states, in our DFT code (72 atoms): 326 s on 8 vCPUs (AMD EPYC).", "DD-RSH-CAM relaxation, with a search for lower states, in our DFT code (72 atoms): 157 s on 8 vCPUs (AMD EPYC).", "DD-RSH-CAM band edges of the host in our DFT code (4 atoms): 7 s on 16 vCPUs (AMD EPYC).", "DD-RSH-CAM relaxation of the host's own cell in our DFT code (4 atoms): 15 s on 8 vCPUs (AMD EPYC).", "DD-RSH-CAM band edges of the host in our DFT code (4 atoms): 21 s on 8 vCPUs (Intel Xeon).", "DD-RSH-CAM relaxation, with a search for lower states, in our DFT code, 2 runs (72 atoms): 38 to 39 s each on one H200.", "HSE06 single point of a reference in our DFT code, 2 runs (2 to 4 atoms): 32 to 38 s each on 8 vCPUs (AMD EPYC).", "r²SCAN single point, with a search for lower states, in our DFT code, 2 runs (72 atoms): 39 to 49 s each on 8 vCPUs (AMD EPYC).", "r²SCAN single point of a reference in our DFT code, 2 runs (2 to 4 atoms): 4 to 8 s each on 8 vCPUs (AMD EPYC)."]}